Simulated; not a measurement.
{"material": "amorphous SiO₂/largely crystalline HfO₂ with an oxide layer of 50% Ce and 50% Mg", "family": "dipole layers between amorphous silica and largely crystalline hafnia", "design": {"dopant": "Ce", "codopant": "Mg", "share": 50}, "added_cations_1e14_per_cm2": {"Ce": 3.63, "Mg": 3.63}, "method": "Learned potentials made this structure. NEP89 quenched the two films, and PET-MAD relaxed them, and then, with every mass set to 25 u, melted the middle of the stack at 5000 K, held it at 3200 K for 4.5 ps, cooled it to 1400 K in 9 ps and then to 100 K, and relaxed it. r²SCAN at 500 eV (PAW, Γ point, dipole correction) then relaxed it for up to 12 steps, towards 0.12 eV/Å. Atoms tagged 0 stayed where the potentials put them, and those tagged 2 moved as one body. The undoped stacks' and crystalline oxides' values were calculated beforehand in the DFT code, with the same PAW files. A threshold shift is the vacuum step of a blank, which is the same stack with a layer of HfO₂, less this stack's.", "check_against_measurements": "This method missed its check: for six elements, differences between mean shifts were 0.32 V off, where 0.25 was allowed and predicting no change gives 0.44. That supports a large change's direction, and not its size. The other quantities are unchecked. No measured shift was compared for Ce.", "limits": "There is no silicon channel, gate metal or fixed charge, and the layer was put at the interface by hand. The potentials have no explicit long-range electrostatics. PET-MAD's energies favour large dipoles more than r²SCAN's do, so it probably exaggerates differences between layers. The slab's free faces can set its gap. The melt's height is fixed by an assumed volume for each oxide, which the added thickness mostly repeats.", "note": "This is one small glass. Its step scatters from glass to glass by 0.6 to 1.2 V, depending on the layer, so only the mean of many is a prediction. A state's shares are as the DFT code divides it among the atoms, and another division would give other shares.", "zero_of_the_shifts": "The blank only adds HfO₂ to HfO₂, which should shift nothing, yet its vacuum step lies 0.26 ± 0.05 V from that of the stack with no layer, for an unknown cause. So the zero of these shifts is unsure by about that much, and those from the blank were mostly more negative than the measured ones.", "threshold_shift_of_all_cells_V": {"mean": -0.422, "standard_error": 0.064, "cells": 125, "mean_from_the_stack_with_no_layer": -0.147}, "r2SCAN": {"vacuum_step_hafnia_less_silica_eV": -0.358, "slab_gap_eV": 0.856, "highest_filled_state_shares": {"O": 0.96, "Si": 0.0, "Hf": 0.04, "Ce": 0.0, "Mg": 0.0}, "lowest_empty_state_shares": {"O": 0.04, "Si": 0.0, "Hf": 0.0, "Ce": 0.96, "Mg": 0.0}, "threshold_shift_V": -1.281, "largest_force_left_eV_per_angstrom": 0.096, "dopants": {"Ce": {"effective_coordination_number": 3.88, "oxygen_bond_angstrom": 2.152, "share_of_its_oxygens_on_Si": 0.53, "share_of_its_oxygens_on_Hf": 0.41}, "Mg": {"effective_coordination_number": 3.98, "oxygen_bond_angstrom": 2.004, "share_of_its_oxygens_on_Si": 0.73, "share_of_its_oxygens_on_Hf": 0.27}}, "Si_O_Si_bridges": 39, "oxygens_on_one_Si": 18, "O_O_bonds": 0}, "HSE06_on_that_structure": {"vacuum_step_hafnia_less_silica_eV": -0.386, "slab_gap_eV": 2.266}, "structure_from_the_learned_potentials": {"cell_angstrom": [10.5, 10.5, 29.0], "elements": "O O Si O Si O Si O O O O Si O Si O O Si O O O O O O Si O O O O Si O O O Si Si Si O O Si O O Si O Si O O Si Si O O Si O Si Si O Si Si O O O O O O O O O O O Si O O Si Si O O Hf Hf O O O Hf Hf O O O O Hf Hf O Hf O Hf Hf O O O O O O O Hf Hf O O O O O O O O O Hf Hf O O O Hf Hf O O Hf O Hf O O O O Hf O Hf Hf O Hf Hf O O O O O Hf O Hf O O O O Ce O O Ce Ce Mg O O O O O O O Mg Ce O O Mg Mg", "tags": "00001100111011010101000000110000100001011011001110101111010001100100101011122122111212212221211121221111211112211212122221222111222112221212122111111111111111111111", "positions_angstrom": [[2.664, 7.051, 7.577], [5.564, 3.476, 8.048], [6.219, 0.589, 7.078], [2.446, 10.055, 8.988], [4.897, 1.966, 11.419], [5.754, 1.038, 10.412], [6.163, 3.412, 6.548], [1.375, 8.033, 5.544], [1.212, 1.784, 12.409], [6.601, 6.794, 10.201], [9.574, 8.424, 12.018], [8.824, 4.387, 7.366], [4.665, 6.027, 11.993], [3.386, 4.886, 17.357], [7.292, 1.156, 8.19], [0.511, 6.309, 11.986], [5.41, 6.345, 6.054], [4.019, 7.225, 9.888], [6.736, 7.254, 5.745], [0.23, 10.463, 10.145], [0.376, 8.959, 7.796], [8.032, 5.595, 8.046], [9.531, 3.603, 8.606], [0.558, 3.048, 8.628], [3.46, 4.846, 8.627], [6.916, 9.828, 6.344], [8.695, 4.369, 15.117], [7.846, 2.664, 10.326], [0.179, 8.973, 6.197], [4.008, 6.889, 5.36], [3.392, 2.081, 8.648], [5.607, 4.732, 5.73], [1.132, 3.26, 11.649], [7.649, 8.38, 6.536], [3.836, 6.4, 8.504], [9.908, 4.815, 6.225], [5.872, 1.86, 6.081], [2.443, 0.95, 13.115], [5.21, 6.528, 7.653], [1.053, 8.033, 10.128], [8.53, 3.167, 11.713], [7.77, 8.082, 8.146], [5.235, 7.236, 11.032], [9.216, 6.782, 10.01], [9.162, 8.438, 5.898], [3.307, 0.58, 8.026], [7.861, 6.806, 9.135], [8.972, 1.892, 15.488], [10.07, 3.73, 11.796], [0.934, 4.253, 6.12], [2.292, 4.154, 12.182], [4.21, 3.451, 8.912], [7.295, 1.188, 9.84], [0.627, 5.263, 14.756], [1.004, 9.391, 9.221], [1.901, 6.143, 15.109], [0.987, 2.714, 5.498], [4.544, 3.327, 10.529], [1.383, 4.032, 7.649], [1.86, 5.415, 5.486], [4.829, 0.07, 7.774], [1.233, 2.964, 10.057], [8.129, 0.04, 10.576], [2.594, 0.757, 6.571], [7.766, 3.491, 6.566], [6.428, 7.412, 16.246], [0.278, 0.039, 5.691], [2.464, 6.873, 5.957], [5.358, 8.463, 12.058], [0.528, 1.597, 7.88], [10.342, 7.386, 11.015], [1.073, 1.298, 6.35], [10.007, 1.659, 17.798], [4.859, 8.579, 17.867], [6.05, 6.857, 18.248], [2.349, 8.715, 23.219], [0.879, 8.718, 21.826], [10.084, 0.08, 19.906], [8.85, 8.726, 21.618], [2.351, 1.713, 23.218], [0.601, 10.381, 18.145], [6.192, 2.996, 16.274], [2.401, 5.749, 18.27], [1.204, 10.466, 23.64], [9.735, 3.55, 19.912], [2.35, 5.211, 23.216], [10.267, 3.464, 22.103], [8.568, 1.85, 12.682], [7.604, 5.217, 23.203], [3.648, 6.964, 23.589], [5.013, 6.966, 22.113], [9.963, 3.355, 16.408], [3.647, 10.464, 23.594], [4.944, 5.345, 17.51], [4.495, 0.927, 17.415], [1.895, 8.68, 18.838], [8.85, 1.716, 21.621], [7.077, 4.961, 18.837], [0.882, 5.214, 21.82], [5.011, 10.465, 22.116], [0.837, 7.009, 18.111], [1.561, 7.376, 16.115], [10.164, 8.664, 17.466], [5.99, 5.163, 14.209], [3.596, 8.719, 21.633], [3.131, 5.25, 15.768], [6.068, 0.397, 14.619], [1.312, 3.002, 16.131], [4.309, 8.985, 14.963], [6.126, 8.717, 21.82], [5.014, 3.464, 22.113], [5.539, 10.0, 16.371], [7.189, 2.045, 18.815], [6.128, 1.714, 21.826], [4.88, 3.243, 19.905], [10.269, 6.966, 22.102], [8.371, 8.185, 16.632], [8.901, 6.969, 23.571], [6.457, 10.463, 23.638], [7.603, 8.717, 23.205], [8.854, 5.218, 21.618], [3.76, 8.666, 19.53], [1.203, 3.466, 23.64], [8.899, 10.468, 23.581], [3.6, 1.712, 21.632], [10.351, 6.804, 19.879], [8.963, 1.756, 19.515], [3.762, 0.915, 12.051], [7.605, 1.714, 23.209], [10.265, 10.468, 22.106], [3.648, 3.461, 23.589], [5.963, 3.453, 18.164], [3.799, 1.637, 19.455], [6.128, 5.217, 21.819], [6.458, 3.469, 23.634], [1.206, 6.963, 23.634], [4.932, 7.084, 19.944], [8.898, 3.467, 23.574], [8.979, 5.404, 19.414], [3.6, 5.212, 21.633], [2.717, 1.675, 16.408], [0.882, 1.717, 21.824], [6.459, 6.967, 23.633], [8.004, 7.226, 18.413], [2.075, 1.211, 18.68], [9.275, 5.78, 13.689], [7.745, 4.452, 12.295], [4.63, 10.422, 19.984], [5.034, 6.786, 14.517], [9.77, 0.024, 11.97], [5.0, 9.972, 13.235], [1.728, 10.439, 16.382], [8.908, 7.463, 14.852], [5.664, 2.589, 12.671], [7.441, 9.872, 16.851], [10.044, 5.253, 17.679], [3.109, 1.531, 14.467], [3.581, 3.287, 17.649], [2.502, 6.024, 12.113], [7.204, 2.411, 14.592], [1.814, 9.994, 13.338], [2.677, 6.887, 13.884], [5.777, 4.488, 12.32], [2.233, 9.014, 15.024]]}, "structure_after_r2SCAN": {"cell_angstrom": [10.5, 10.5, 29.0], "elements": "O O Si O Si O Si O O O O Si O Si O O Si O O O O O O Si O O O O Si O O O Si Si Si O O Si O O Si O Si O O Si Si O O Si O Si Si O Si Si O O O O O O O O O O O Si O O Si Si O O Hf Hf O O O Hf Hf O O O O Hf Hf O Hf O Hf Hf O O O O O O O Hf Hf O O O O O O O O O Hf Hf O O O Hf Hf O O Hf O Hf O O O O Hf O Hf Hf O Hf Hf O O O O O Hf O Hf O O O O Ce O O Ce Ce Mg O O O O O O O Mg Ce O O Mg Mg", "tags": "00001100111011010101000000110000100001011011001110101111010001100100101011122122111212212221211121221111211112211212122221222111222112221212122111111111111111111111", "positions_angstrom": [[2.664, 7.051, 7.577], [5.564, 3.476, 8.048], [6.219, 0.589, 7.078], [2.446, 10.055, 8.988], [4.852, 1.88, 11.365], [5.749, 0.978, 10.375], [6.163, 3.412, 6.548], [1.375, 8.033, 5.544], [1.143, 1.698, 12.38], [6.594, 6.743, 10.183], [9.627, 8.309, 12.037], [8.824, 4.387, 7.366], [4.621, 5.943, 11.907], [3.274, 4.73, 17.194], [7.292, 1.156, 8.19], [0.53, 6.168, 11.851], [5.41, 6.345, 6.054], [4.018, 7.245, 9.867], [6.736, 7.254, 5.745], [0.202, 10.447, 10.143], [0.376, 8.959, 7.796], [8.032, 5.595, 8.046], [9.531, 3.603, 8.606], [0.558, 3.048, 8.628], [3.46, 4.846, 8.627], [6.916, 9.828, 6.344], [8.635, 4.195, 14.972], [7.893, 2.558, 10.271], [0.179, 8.973, 6.197], [4.008, 6.889, 5.36], [3.392, 2.081, 8.648], [5.607, 4.732, 5.73], [1.106, 3.192, 11.662], [7.649, 8.38, 6.536], [3.836, 6.4, 8.504], [9.908, 4.815, 6.225], [5.872, 1.86, 6.081], [2.384, 0.811, 12.99], [5.21, 6.528, 7.653], [1.064, 8.026, 10.11], [8.515, 3.079, 11.667], [7.77, 8.082, 8.146], [5.224, 7.175, 11.008], [9.211, 6.773, 9.987], [9.162, 8.438, 5.898], [3.307, 0.58, 8.026], [7.856, 6.801, 9.124], [8.93, 1.712, 15.342], [10.041, 3.658, 11.814], [0.934, 4.253, 6.12], [2.301, 4.034, 12.21], [4.21, 3.451, 8.912], [7.297, 1.099, 9.826], [0.54, 5.149, 14.581], [1.0, 9.393, 9.222], [1.819, 6.01, 14.96], [0.987, 2.714, 5.498], [4.559, 3.292, 10.521], [1.383, 4.032, 7.649], [1.86, 5.415, 5.486], [4.829, 0.07, 7.774], [1.219, 2.95, 10.061], [8.102, -0.076, 10.555], [2.594, 0.757, 6.571], [7.766, 3.491, 6.566], [6.302, 7.337, 16.119], [0.278, 0.039, 5.691], [2.464, 6.873, 5.957], [5.368, 8.366, 12.067], [0.528, 1.597, 7.88], [10.374, 7.319, 10.974], [1.073, 1.298, 6.35], [9.939, 1.527, 17.663], [4.716, 8.419, 17.723], [5.927, 6.696, 18.121], [2.199, 8.539, 23.055], [0.729, 8.542, 21.661], [9.969, -0.096, 19.732], [8.7, 8.55, 21.454], [2.201, 1.537, 23.054], [0.5, 10.2, 17.994], [6.025, 2.911, 16.125], [2.279, 5.586, 18.103], [1.054, 10.29, 23.476], [9.622, 3.371, 19.757], [2.2, 5.035, 23.052], [10.117, 3.288, 21.939], [8.531, 1.754, 12.613], [7.454, 5.041, 23.039], [3.498, 6.788, 23.425], [4.863, 6.79, 21.949], [9.915, 3.173, 16.276], [3.497, 10.288, 23.43], [4.822, 5.218, 17.338], [4.404, 0.776, 17.273], [1.76, 8.511, 18.688], [8.7, 1.54, 21.457], [6.943, 4.824, 18.69], [0.732, 5.038, 21.656], [4.861, 10.289, 21.952], [0.71, 6.841, 17.968], [1.461, 7.219, 15.98], [10.057, 8.494, 17.306], [5.978, 5.114, 14.091], [3.446, 8.543, 21.469], [3.03, 5.095, 15.605], [6.04, 0.223, 14.55], [1.246, 2.832, 15.908], [4.204, 8.85, 14.853], [5.976, 8.541, 21.656], [4.864, 3.288, 21.949], [5.451, 9.835, 16.295], [7.108, 1.918, 18.611], [5.978, 1.538, 21.662], [4.762, 3.07, 19.744], [10.119, 6.79, 21.938], [8.248, 8.068, 16.539], [8.751, 6.793, 23.407], [6.308, 10.287, 23.474], [7.453, 8.541, 23.041], [8.704, 5.042, 21.454], [3.622, 8.496, 19.385], [1.053, 3.29, 23.476], [8.749, 10.292, 23.417], [3.45, 1.536, 21.468], [10.217, 6.62, 19.715], [8.853, 1.582, 19.361], [3.681, 0.828, 11.904], [7.455, 1.538, 23.045], [10.115, 10.292, 21.942], [3.498, 3.285, 23.425], [5.846, 3.307, 18.032], [3.661, 1.473, 19.328], [5.978, 5.041, 21.655], [6.308, 3.293, 23.47], [1.056, 6.787, 23.47], [4.805, 6.92, 19.784], [8.748, 3.291, 23.41], [8.858, 5.212, 19.267], [3.45, 5.036, 21.468], [2.621, 1.491, 16.28], [0.732, 1.541, 21.66], [6.31, 6.791, 23.468], [7.886, 7.07, 18.267], [1.975, 1.035, 18.478], [9.179, 5.666, 13.585], [7.676, 4.348, 12.184], [4.487, 10.251, 19.822], [4.941, 6.677, 14.452], [9.727, -0.079, 11.977], [4.925, 9.87, 13.195], [1.599, 10.273, 16.207], [8.766, 7.334, 14.743], [5.598, 2.464, 12.643], [7.346, 9.757, 16.824], [9.93, 5.06, 17.528], [3.1, 1.295, 14.348], [3.448, 3.139, 17.496], [2.496, 5.907, 12.015], [7.115, 2.254, 14.526], [1.739, 9.854, 13.161], [2.61, 6.79, 13.767], [5.702, 4.375, 12.248], [2.134, 8.858, 14.87]]}, "run_times": ["melt and quench of 2 cells with the learned potential PET-MAD, 64 runs (164 atoms): 2,116 to 5,305 s each on 4 vCPUs (AMD EPYC, Intel Xeon).", "r²SCAN relaxation, 128 runs (164 atoms): 418 to 20,547 s each on 16 vCPUs (AMD EPYC, Intel Xeon).", "HSE06 single point, 4 runs (164 atoms): 503 to 865 s each on 16 vCPUs (AMD EPYC, Intel Xeon)."]}